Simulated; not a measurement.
{"series": "Ions by the loss of CNMe from M(CO)4(CNMe), in the gas", "what_changes": "the central atom, M", "about": "These values are gathered from the members' own records, and the series may have further members that aren't given here. A pair of members is compared in the methods that have both. The methods disagree on it if two put it in opposite orders, each by more than any stated margin, and it's otherwise too close to tell if one is within that margin. Signs are counted likewise. A percentage is null where the mean size is within the margin. Agreement between methods doesn't show that they're right.", "quantities": [{"quantity": "the threshold at 0 K of dissociative attachment, with the electron on what is lost, in eV", "methods_and_checks": ["A threshold is the least energy that an electron has to bring for the parts at rest, with no barrier or resonance calculated, and a negative one means that the step gives out energy. Single points in PySCF, in a triple-zeta basis with diffuse functions (quadruple zeta for CCSD(T)), on ωB97X-D3(BJ) structures, with a shared spin–orbit shift and, unless the value is vertical, zero-point energy. A member may never have been made. Each ion has the lowest form that any start reached. Other isomers weren't searched for, and may lie lower. Thresholds of attachment aren't checked against measurements."], "members": [{"member": "e⁻ + Cr(CO)4(CNMe) → Cr(CO)4 + CNMe⁻ (as loosely held pieces)", "note": "CNMe⁻ has 1 stretched or broken N–C bond (3.40 Å). Without the long bond, its pieces are CN (Hirshfeld charge -0.92) and CH3 (Hirshfeld charge -0.08). So this value isn't comparable with an intact ion's.", "ωB97M-V": 1.96, "PBE0-D3(BJ)": 2.28, "r²SCAN-D4": 2.12, "B2GP-PLYP-D3(BJ)": 2.29}, {"member": "e⁻ + Mo(CO)4(CNMe) → Mo(CO)4 + CNMe⁻ (as loosely held pieces)", "note": "CNMe⁻ has 1 stretched or broken N–C bond (3.40 Å). Without the long bond, its pieces are CN (Hirshfeld charge -0.92) and CH3 (Hirshfeld charge -0.08). So this value isn't comparable with an intact ion's.", "ωB97M-V": 1.93, "PBE0-D3(BJ)": 2.2, "r²SCAN-D4": 1.99, "B2GP-PLYP-D3(BJ)": 2.1}, {"member": "e⁻ + W(CO)4(CNMe) → W(CO)4 + CNMe⁻ (as loosely held pieces)", "note": "CNMe⁻ has 1 stretched or broken N–C bond (3.40 Å). Without the long bond, its pieces are CN (Hirshfeld charge -0.92) and CH3 (Hirshfeld charge -0.08). So this value isn't comparable with an intact ion's.", "ωB97M-V": 2.29, "PBE0-D3(BJ)": 2.56, "r²SCAN-D4": 2.37, "B2GP-PLYP-D3(BJ)": 2.45}, {"member": "e⁻ + Fe(CO)4(CNMe) → Fe(CO)4 + CNMe⁻ (as loosely held pieces)", "note": "CNMe⁻ has 1 stretched or broken N–C bond (3.40 Å). Without the long bond, its pieces are CN (Hirshfeld charge -0.92) and CH3 (Hirshfeld charge -0.08). So this value isn't comparable with an intact ion's. The methods disagree on the spin of Fe(CO)4: the singlet is lower in B2GP-PLYP-D3(BJ), by up to 1.11 eV. The relaxed Fe(CO)4 is taken as the triplet in every method. ωB97M-V lies 0.31 eV outside the other functionals' range for this value, so the main value is unsure. In smaller compounds of transition metals where it did so, CCSD(T) usually lay towards the others. Its own record has more doubts.", "ωB97M-V": 1.8, "PBE0-D3(BJ)": 2.12, "r²SCAN-D4": 2.16, "B2GP-PLYP-D3(BJ)": 3.76}, {"member": "e⁻ + Ru(CO)4(CNMe) → Ru(CO)4 + CNMe⁻ (as loosely held pieces)", "note": "CNMe⁻ has 1 stretched or broken N–C bond (3.40 Å). Without the long bond, its pieces are CN (Hirshfeld charge -0.92) and CH3 (Hirshfeld charge -0.08). So this value isn't comparable with an intact ion's.", "ωB97M-V": 1.79, "PBE0-D3(BJ)": 2.03, "r²SCAN-D4": 1.84, "B2GP-PLYP-D3(BJ)": 1.93}], "agreement": {"margin": 0.05, "all methods": {"on_each_member's_sign": {"agree": 5, "disagree": 0}, "on_each_pair's_order": {"agree": 5, "disagree": 3, "too_close_to_tell": 2}}, "PBE0-D3(BJ) against ωB97M-V": {"on_each_member's_sign": {"agree": 5, "disagree": 0}, "on_each_pair's_order": {"agree": 8, "disagree": 0, "too_close_to_tell": 2}, "mean_difference": 0.284, "mean_absolute_difference_as_percent_of_the_mean_size": 14.5, "mean_absolute_difference_in_changes_between_members_as_percent_of_their_mean_size": 18.1}, "r²SCAN-D4 against ωB97M-V": {"on_each_member's_sign": {"agree": 5, "disagree": 0}, "on_each_pair's_order": {"agree": 6, "disagree": 1, "too_close_to_tell": 3}, "mean_difference": 0.142, "mean_absolute_difference_as_percent_of_the_mean_size": 7.3, "mean_absolute_difference_in_changes_between_members_as_percent_of_their_mean_size": 62.1}, "B2GP-PLYP-D3(BJ) against ωB97M-V": {"on_each_member's_sign": {"agree": 5, "disagree": 0}, "on_each_pair's_order": {"agree": 5, "disagree": 3, "too_close_to_tell": 2}, "mean_difference": 0.552, "mean_absolute_difference_as_percent_of_the_mean_size": 28.2, "mean_absolute_difference_in_changes_between_members_as_percent_of_their_mean_size": 328.4}}}, {"quantity": "the threshold at 0 K of dissociative ionisation, in eV", "methods_and_checks": ["A threshold is the least energy that an electron has to bring for the parts at rest, with no barrier or resonance calculated, and a negative one means that the step gives out energy. Single points in PySCF, in a triple-zeta basis with diffuse functions (quadruple zeta for CCSD(T)), on ωB97X-D3(BJ) structures, with a shared spin–orbit shift and, unless the value is vertical, zero-point energy. A member may never have been made. Each ion has the lowest form that any start reached. Other isomers weren't searched for, and may lie lower. The check that follows covers only the members that are marked as within it. On 16 measured thresholds of dissociative ionisation (of halomethanes, three hydrides and three carbonyls), ωB97M-V is off by a mean of 0.25 eV (2.1%), which passes the limit of 3% that was set beforehand, as do its trends."], "members": [{"member": "e⁻ + Cr(CO)4(CNMe) → Cr(CO)4⁺ + CNMe + 2 e⁻", "note": "It's within the check. The methods disagree on the spin of Cr(CO)4⁺: the quartet is lower in PBE0-D3(BJ) and r²SCAN-D4, by up to 0.15 eV. The relaxed Cr(CO)4⁺ is taken as the sextet in every method. ωB97M-V lies 0.88 eV outside the other functionals' range for this value, so the main value is unsure. In smaller compounds of transition metals where it did so, CCSD(T) usually lay towards the others.", "ωB97M-V": 7.98, "PBE0-D3(BJ)": 8.86, "r²SCAN-D4": 9.72, "B2GP-PLYP-D3(BJ)": 10.01}, {"member": "e⁻ + W(CO)4(CNMe) → W(CO)4⁺ + CNMe + 2 e⁻", "note": "ωB97M-V lies 0.58 eV outside the other functionals' range for this value, so the main value is unsure. In smaller compounds of transition metals where it did so, CCSD(T) usually lay towards the others.", "ωB97M-V": 9.89, "PBE0-D3(BJ)": 10.47, "r²SCAN-D4": 10.64, "B2GP-PLYP-D3(BJ)": 10.58}, {"member": "e⁻ + Fe(CO)4(CNMe) → Fe(CO)4⁺ + CNMe + 2 e⁻", "note": "It's within the check. The methods disagree on the spin of Fe(CO)4⁺: the quartet is lower in ωB97M-V, by up to 0.05 eV. The relaxed Fe(CO)4⁺ is taken as the doublet in every method. ωB97M-V lies 0.57 eV outside the other functionals' range for this value, so the main value is unsure. In smaller compounds of transition metals where it did so, CCSD(T) usually lay towards the others. Its own record has more doubts.", "ωB97M-V": 8.53, "PBE0-D3(BJ)": 9.09, "r²SCAN-D4": 9.81, "B2GP-PLYP-D3(BJ)": 11.14}, {"member": "e⁻ + Ru(CO)4(CNMe) → Ru(CO)4⁺ + CNMe + 2 e⁻", "note": "ωB97M-V lies 0.49 eV outside the other functionals' range for this value, so the main value is unsure. In smaller compounds of transition metals where it did so, CCSD(T) usually lay towards the others.", "ωB97M-V": 8.7, "PBE0-D3(BJ)": 9.19, "r²SCAN-D4": 9.46, "B2GP-PLYP-D3(BJ)": 9.55}], "agreement": {"margin": 0.05, "all methods": {"on_each_member's_sign": {"agree": 4, "disagree": 0}, "on_each_pair's_order": {"agree": 3, "disagree": 3}}, "PBE0-D3(BJ) against ωB97M-V": {"on_each_member's_sign": {"agree": 4, "disagree": 0}, "on_each_pair's_order": {"agree": 6, "disagree": 0}, "mean_difference": 0.627, "mean_absolute_difference_as_percent_of_the_mean_size": 7.2, "mean_absolute_difference_in_changes_between_members_as_percent_of_their_mean_size": 20.2}, "r²SCAN-D4 against ωB97M-V": {"on_each_member's_sign": {"agree": 4, "disagree": 0}, "on_each_pair's_order": {"agree": 4, "disagree": 2}, "mean_difference": 1.13, "mean_absolute_difference_as_percent_of_the_mean_size": 12.9, "mean_absolute_difference_in_changes_between_members_as_percent_of_their_mean_size": 59.2}, "B2GP-PLYP-D3(BJ) against ωB97M-V": {"on_each_member's_sign": {"agree": 4, "disagree": 0}, "on_each_pair's_order": {"agree": 3, "disagree": 3}, "mean_difference": 1.55, "mean_absolute_difference_as_percent_of_the_mean_size": 17.6, "mean_absolute_difference_in_changes_between_members_as_percent_of_their_mean_size": 117.6}}}, {"quantity": "the threshold at 0 K of dissociative attachment, with the electron on what remains, in eV", "methods_and_checks": ["A threshold is the least energy that an electron has to bring for the parts at rest, with no barrier or resonance calculated, and a negative one means that the step gives out energy. Single points in PySCF, in a triple-zeta basis with diffuse functions (quadruple zeta for CCSD(T)), on ωB97X-D3(BJ) structures, with a shared spin–orbit shift and, unless the value is vertical, zero-point energy. A member may never have been made. Each ion has the lowest form that any start reached. Other isomers weren't searched for, and may lie lower. Thresholds of attachment aren't checked against measurements."], "members": [{"member": "e⁻ + Cr(CO)4(CNMe) → Cr(CO)4⁻ + CNMe", "note": "In the reference determinant of B2GP-PLYP-D3(BJ), Cr(CO)4⁻ is a mixture of spins (⟨S²⟩ is 0.96, against 0.75 for a pure doublet), which makes B2GP-PLYP-D3(BJ) less sure.", "ωB97M-V": 0.21, "PBE0-D3(BJ)": 0.15, "r²SCAN-D4": 0.01, "B2GP-PLYP-D3(BJ)": 0.38}, {"member": "e⁻ + W(CO)4(CNMe) → W(CO)4⁻ + CNMe", "ωB97M-V": 0.2, "PBE0-D3(BJ)": 0.22, "r²SCAN-D4": 0.12, "B2GP-PLYP-D3(BJ)": 0.3}, {"member": "e⁻ + Fe(CO)4(CNMe) → Fe(CO)4⁻ + CNMe", "note": "The double hybrid lies 1.86 eV outside the other functionals' range for this value. Either side may be wrong, as where one determinant describes a species badly. In the reference determinant of B2GP-PLYP-D3(BJ), Fe(CO)4⁻ is a mixture of spins (⟨S²⟩ is 1.73, against 0.75 for a pure doublet), which makes B2GP-PLYP-D3(BJ) less sure.", "ωB97M-V": -0.35, "PBE0-D3(BJ)": -0.38, "r²SCAN-D4": -0.52, "B2GP-PLYP-D3(BJ)": 1.51}, {"member": "e⁻ + Ru(CO)4(CNMe) → Ru(CO)4⁻ + CNMe", "ωB97M-V": -0.14, "PBE0-D3(BJ)": -0.21, "r²SCAN-D4": -0.38, "B2GP-PLYP-D3(BJ)": -0.2}], "agreement": {"margin": 0.05, "all methods": {"on_each_member's_sign": {"agree": 2, "disagree": 1, "too_close_to_tell": 1}, "on_each_pair's_order": {"agree": 2, "disagree": 4}}, "PBE0-D3(BJ) against ωB97M-V": {"on_each_member's_sign": {"agree": 4, "disagree": 0}, "on_each_pair's_order": {"agree": 5, "disagree": 0, "too_close_to_tell": 1}, "mean_difference": -0.035, "mean_absolute_difference_as_percent_of_the_mean_size": 20.0, "mean_absolute_difference_in_changes_between_members_as_percent_of_their_mean_size": 14.9}, "r²SCAN-D4 against ωB97M-V": {"on_each_member's_sign": {"agree": 3, "disagree": 0, "too_close_to_tell": 1}, "on_each_pair's_order": {"agree": 5, "disagree": 0, "too_close_to_tell": 1}, "mean_difference": -0.173, "mean_absolute_difference_as_percent_of_the_mean_size": 76.7, "mean_absolute_difference_in_changes_between_members_as_percent_of_their_mean_size": 25.2}, "B2GP-PLYP-D3(BJ) against ωB97M-V": {"on_each_member's_sign": {"agree": 3, "disagree": 1}, "on_each_pair's_order": {"agree": 2, "disagree": 3, "too_close_to_tell": 1}, "mean_difference": 0.517, "mean_absolute_difference_as_percent_of_the_mean_size": 243.3, "mean_absolute_difference_in_changes_between_members_as_percent_of_their_mean_size": 288.6}}}]}